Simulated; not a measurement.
{"formula": "Ca2Mg3Pd", "space_group": "R-3m", "property": "orbital make-up of the electronic states", "method": {"name": "r²SCAN, with Löwdin's projections of the states", "program": "our DFT code", "known_error": "In our tests on 61 crystals, our DFT code and VASP agreed within 0.05 eV on a centre and 1 point on a share nine times in ten, but another choice of orbitals often changes a share by 10 to 60% of itself, and typically moves a centre by 0.1 eV, or by 0.3 for an early metal's d and 0.7 for a metal's p."}, "notes": ["Our DFT code projects the states on free atoms' orbitals, made orthogonal by Löwdin's method, and our own script averages over energy, so counts and shares are approximate.", "A shell's centre is the mean energy of the middle 80% of its filled states, over all its element's atoms, and its marks are the means around their 10% and 90% points. Its count includes its share of the bonds, so a formally empty shell has one too.", "Energies are from the Fermi level, and states are counted down to −12 eV. A shell may have gaps between its marks, so its centre is a mean and needn't be a level. Weight in a distant band can pull a mark far out, and the centre too.", "Densities of states are of both spins, and are converged to about 5%, except beside narrow peaks and in dips. Those at the Fermi level are averaged over about 0.1 eV, so beside a steep edge they take in its tail.", "The empty d shell of Ca is projected on for the shares, and not for the counts.", "The d shell of Ca is wide enough to take in part of the neighbours' states, so its weight at the Fermi level can be too high."], "caution": "Some of these results are doubtful; see the notes after them.", "structure": {"cell": {"a": 5.994, "c": 14.224}, "sites": [["Ca", "6c", 0, 0, 0.3728], ["Mg", "9d", 0.5, 0, 0.5], ["Pd", "3a", 0, 0, 0]], "relaxed_in": "r²SCAN", "starting_structure": "a calculated one from the Alexandria database"}, "values": {"filled_shells": {"Pd 4d": {"electrons_per_atom": 9.7, "centre_eV": -2.67, "lower_mark_eV": -3.2, "upper_mark_eV": -2.0}}, "states_at_the_fermi_level_per_eV_per_atom": 0.58, "mean_states_per_eV_per_atom_in_ranges_from_the_fermi_level": {"−1.5 to 0 eV": 0.49, "−0.3 to 0 eV": 0.57, "0 to 0.3 eV": 0.64, "0 to 1.5 eV": 0.65}, "shares_at_the_fermi_level_percent": {"Ca 3d": 37, "Pd 4d": 4, "the rest": 59}, "states_at_the_fermi_level_per_eV_per_atom_of_its_element": {"Ca 3d": 0.64, "Pd 4d": 0.14}}, "ground_state": {"method": "r²SCAN", "program": "our DFT code", "energy_above_hull_meV_per_atom": 81, "magnetic_order": "none"}, "notes_on_the_results": {"notes": ["Within 1.5 eV of the Fermi level the density of states, per eV and atom and averaged over about 0.1 eV, is highest (0.89) at the upper end of that range. Within 1.5 eV of the Fermi level it is lowest (0.40) at −1.00 eV.", "The rest of the states lies in shells that aren't named, such as most elements' outer s, or in no orbital, as between the atoms. At the Fermi level it is so large that the named shells are a poor description. Most metals' empty p shells aren't projected on, so their neighbours' counts and shares take in part of that weight."]}, "run_times": {"this_property": ["Our DFT code, r²SCAN single point with density of states, 2 runs (6 atoms, 7×7×7 k-mesh, 14×14×14 k-mesh for the density of states): 11 to 13 s each on 16 vCPUs (AMD EPYC).", "Of these, the runs added for the analysis of the shells (methods run: r²SCAN) used 2.9 vCPU-minutes.", "Of these, the runs added for the analysis of the Fermi level (methods run: r²SCAN) used 3.5 vCPU-minutes.", "A calculation may also rest on runs that weren't added for it."]}}